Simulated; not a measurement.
{"formula": "CaPd2InGa", "space_group": "P4/nmm", "property": "relaxed structure and formation energy", "method": {"name": "r²SCAN", "program": "dft", "known_error": "On alloys and other crystals with few anions or none in our tests, it missed measured formation enthalpies by 0.05 eV per atom and volumes by 1.5% on average. Its competing phases and elements may have used any of our builds. Put on one zero, their energies agreed within 0.13 meV per atom in nine of ten, but about one magnetic run in fifty ended in another state."}, "notes": ["A learned potential took the relaxation's first steps, and DFT finished it. No distortion of lower symmetry was looked for, except any that an order of spins or orbitals brings, so the crystal may be unstable against one.", "The hull is built from a list of measured and predicted phases of these elements, in the same method. Most of those were relaxed by a learned potential and then loosely by DFT, which in a few left the potential's cell as it was.", "In our tests the cohesive energies of 22 transition metals missed by 0.4 eV per atom on average, and a compound carries its elements' errors in proportion.", "The states at the Fermi level are averaged over about 0.1 eV.", "A label such as Pd1 counts that element's sites, in the structure's order.", "Our list of phases has no other structure of this formula, so none was compared."], "values": {"formation_energy_eV_per_atom": -0.734, "energy_above_hull_meV_per_atom": 43, "cohesive_energy_eV_per_atom": 3.84, "band_gap_eV": 0.0, "states_at_fermi_level_per_eV_per_atom": 0.46, "unenhanced_sommerfeld_coefficient_mJ_per_K2_per_mol_of_atoms": 1.09, "density_g_per_cm3": 7.13, "volume_Å3_per_atom": 20.39, "magnetic_order": "none", "dimensions_of_bonding": 3, "is_polar": false, "nearest_neighbours_Å": {"Pd–Ga": 2.44, "Pd–In": 2.74, "Ca–Pd": 3.29}, "neighbours": {"Ca": "8 Pd (4 at 3.29 and 4 at 3.32 Å), 4 Ga at 3.33 Å and 4 In at 3.60 Å", "Pd1": "4 Ga at 2.51 Å, 4 Pd at 3.09 Å and 4 Ca at 3.29 Å [distorted cuboctahedron]", "Pd2": "1 Ga at 2.44 Å, 4 In at 2.74 Å and 4 Ca at 3.32 Å", "In": "4 Pd at 2.74 Å, 4 In at 3.09 Å and 4 Ca at 3.60 Å [distorted cuboctahedron]", "Ga": "5 Pd (1 at 2.44 and 4 at 2.51 Å) and 4 Ca at 3.33 Å"}, "shortest_distances_of_other_pairs_Å": {"Ga–Ga": 3.94}, "lowest_mixture_of_other_formulas": [{"formula": "CaPd3Ga2", "space_group": "Imma", "share_of_atoms": 0.6, "formation_energy_eV_per_atom": -0.818, "structure_is_from": "our own calculations"}, {"formula": "CaPdIn2", "space_group": "Cmcm", "share_of_atoms": 0.4, "formation_energy_eV_per_atom": -0.715, "structure_is_from": "the Materials Project"}], "energy_above_that_mixture_meV_per_atom": 43}, "structure": {"origin_choice": 2, "cell": {"a": 4.377, "c": 10.643}, "sites": [["Ca", "2c", 0.25, 0.25, 0.2313], ["Pd", "2a", 0.75, 0.25, 0], ["Pd", "2c", 0.25, 0.25, 0.6556], ["In", "2b", 0.75, 0.25, 0.5], ["Ga", "2c", 0.25, 0.25, 0.8851]], "relaxed_in": "r²SCAN", "before_relaxation": {"source": "a calculated one from the Open Quantum Materials Database", "space_group": "P4/nmm", "origin_choice": 2, "cell": {"a": 4.416, "c": 10.773}, "sites": [["Ca", "2c", 0.25, 0.25, 0.2292], ["Pd", "2a", 0.75, 0.25, 0], ["Pd", "2c", 0.25, 0.25, 0.6561], ["In", "2b", 0.75, 0.25, 0.5], ["Ga", "2c", 0.25, 0.25, 0.8847]]}}, "notes_on_the_results": {"notes": ["The formation energy is relative to fcc Ca, fcc Pd (ferromagnetic in r²SCAN, unlike the real metal; the moments lower that metal by about 10 meV per Pd atom), tetragonal In and α-Ga.", "No lower state came from starting with parallel or opposed spins."]}, "run_times": {"relaxation_and_ground_state": ["The learned potential PET-MAD, first guess at the structure, which DFT may not use (10 atoms): 13 s on 4 vCPUs (Intel Xeon).", "r²SCAN single point, 9 runs (10 atoms): from 10 s (196 k-points, light settings) to 26 s (192 k-points, spin-polarised, light settings) on 4 vCPUs (AMD EPYC), summing to 2.7 min.", "r²SCAN single point, 3 runs (20 atoms, spin-polarised, light settings): from 15 s (98 k-points) to 25 s (96 k-points) on 16 vCPUs (AMD EPYC), summing to 59 s.", "r²SCAN relaxation, 2 runs (10 atoms): 13 s (196 k-points, 7 steps) and 21 s (432 k-points, 6 steps) on 16 vCPUs (AMD EPYC).", "r²SCAN single point with band energies (10 atoms, 256 k-points, bands at 121 k-points): 13 s on 16 vCPUs (AMD EPYC).", "Together these used 40 vCPU-minutes."]}}